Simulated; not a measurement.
{"formula": "BaSrVS4", "space_group": "P2_1/m", "property": "lattice thermal conductivity", "of": {"temperature_K": 300}, "method": {"name": "the phonons' Boltzmann equation with three-phonon, four-phonon and isotope scattering but none by spins, and wave-like tunnelling between branches, on forces from r²SCAN+rVV10", "program": "The DFT code, phono3py 4.13 and FourPhonon 1.3, with our own scripts for the force constants", "known_error": "Our test against measurement left out runs that failed such a check."}, "notes": ["Ba and Sr are ordered here on sites with like surroundings, over which a real sample may mix them at random. The conductivity is the ordered model's. Scattering by disorder is left out, so the disordered alloy's may be several times lower, above all where it mixes unlike masses.", "The forces are those of the ferromagnetic state that was calculated, at 0 K. Heat that the spins carry is left out, and so is their scattering of phonons. That scattering would lower the lattice's part, above all where the spins are disordered. In our test at 300 K, MnF₂, MnO and MnTe, and NiO and Fe₂O₃ with a U, came out at 0.7 to 1.4 times their measured conductivities, but Cr₂O₃ at 3.4 times.", "An element's sites are numbered in the order in which the structure lists them.", "Wavevectors q are in the reciprocal axes of the conventional cell.", "The remaining notes are on the crystal's structure and ground state.", "r²SCAN+rVV10 can choose the wrong magnetic order, or give one to a crystal that really has none."], "caution": "Some of these results are doubtful; see the notes after them.", "values": {"conductivity_W_per_m_K": null}, "structure": {"cell": {"a": 6.709, "b": 6.574, "c": 8.678, "beta": 108.63}, "sites": [["Ba", "2e", 0.213, 0.25, 0.4254], ["Sr", "2e", 0.2781, 0.25, 0.9527], ["V", "2e", 0.7135, 0.25, 0.8028], ["S", "2e", 0.8899, 0.25, 0.0634], ["S", "2e", 0.9149, 0.25, 0.6432], ["S", "4f", 0.5073, 0.0054, 0.2546]], "relaxed_in": "r²SCAN+rVV10", "starting_structure": "a calculated one from the Alexandria database"}, "ground_state": {"method": "r²SCAN+rVV10", "program": "dft", "energy_above_hull_meV_per_atom": 41, "magnetic_order": "ferromagnetic", "kind_of_order_is_decided_in_this_method": false}, "notes_on_the_results": {"notes": ["The conductivity isn't settled, since the fitted force constants miss the harmonic forces by 5.7%, where the limit is 5%. That is a failure of the fit, which in a magnet or a metal can come of the electrons changing their state as the atoms move.", "The fitted force constants miss the cubic forces by 27.7%, where the limit is 25%. That is a failure of the fit, which in a magnet or a metal can come of the electrons changing their state as the atoms move. Its phonons' widths are on average 8.6% of their frequencies, where we trust this perturbation theory only up to 8%. The solution itself came to 0.70 W/(m K), as a mean over directions. That and the figures below may be far off, and count as no values. In our tests, crystals that were too anharmonic mostly came out at 0.4 to 0.9 times their measured conductivities, but CuI at 4 times. The force constants were fitted to the forces in 50 randomly displaced supercells, without the long-range forces of Born charges, for which the crystal's gap in r²SCAN+rVV10 is too narrow.", "By direction, the solution came to 0.59 W/(m K) along a, 0.68 along b and 0.80 along c, and its principal values are 0.59, 0.68 and 0.82. The lowest lies 2° from a.", "The heat capacity is 1.47 MJ/(m³ K). In displacements as large as classical thermal motion's, the cubic forces are 20% of the harmonic ones. The strongest bonds set that figure, which says little of a loosely held atom. Over all the modes, most of which carry little heat, the phonons' widths are on average 8.6% of their frequencies. Four-phonon collisions make 32% of the scattering of those that carry the heat.", "Half of the heat is carried by phonons below 36 cm⁻¹, and nine tenths below 361, in a spectrum that reaches 480 and whose widest gap runs from 250 to 335. Half is carried by free paths of over 5.4 nm, in modes that hold 0.87% of the heat capacity. Half is carried by phonons that are faster than 2.3 km/s, and half by those that live longer than 2.3 ps. These medians follow whichever modes still carry the heat, so more scattering can raise them.", "By frequency, in steps of 50 cm⁻¹ from zero, the shares of the heat are 57, 19, 5, 3, 1, 0, 2, 4 and 4%, with 5% above 450. By branch, counted from the lowest at each wavevector, the first 6 carry 17, 25, 15, 6, 2 and 2%, and the other 36 together 33%.", "These are the 8 modes with the largest shares of the heat on this mesh of 567 wavevectors, each with its number of equivalent wavevectors, its frequency, speed and lifetime, and their joint share: branch 2 at q = (0, 0, 1/7), ×2, 16 cm⁻¹, 4.1 km/s, 26 ps, 6.2%; branch 1 at q = (1/9, 0, −1/7), ×2, 9 cm⁻¹, 3.7 km/s, 23 ps, 4.5%; branch 3 at q = (1/9, 0, 0), ×2, 20 cm⁻¹, 3.7 km/s, 18 ps, 3.4%; branch 2 at q = (1/9, 0, 0), ×2, 18 cm⁻¹, 3.5 km/s, 15 ps, 2.6%; branch 3 at q = (0, 0, 1/7), ×2, 28 cm⁻¹, 4.8 km/s, 7.6 ps, 2.4%; branch 2 at q = (2/9, 0, −1/7), ×2, 16 cm⁻¹, 3.7 km/s, 16 ps, 2.3%; branch 2 at q = (1/9, 1/9, 0), ×4, 23 cm⁻¹, 3.1 km/s, 9.3 ps, 2.2%; branch 3 at q = (0, 1/9, 1/7), ×4, 35 cm⁻¹, 4.1 km/s, 5.4 ps, 2.2%. The modes nearest Γ also stand for the longer waves that the mesh misses, so their shares, and those of the lowest frequencies, depend on the mesh. The four-phonon rates are sampled at random, so the lifetime and share of a mode that is scattered mostly that way can be far off.", "It would be 59% higher without four-phonon scattering, 1% higher with one isotope of each element, and the same by relaxation times, which treat every collision as resisting the flow. Tunnelling between modes gives 25% of it, or 0.17 W/(m K), which is left out of the shares of the heat above. Our own correction for the longest sound waves, which phono3py's mesh samples poorly, gives 10% of the conductivity. In grains of 100 nm, whose walls scatter every phonon, it is 0.61 W/(m K), or 87% as much. That includes 0.18 W/(m K) of tunnelling, which was calculated again with the walls' scattering added to the modes' widths. Of the heat in those grains, tunnelling aside, half is carried below 50 cm⁻¹ and nine tenths below 423, and the lowest three branches carry 50%. With tunnelling, the conductivity within such a grain is 0.50 W/(m K) along a, 0.64 along b and 0.68 along c. Tunnelling isn't calculated again for the mean values without four-phonon scattering and with one isotope of each element, but is held at 0.17 W/(m K).", "By the fitted force constants, the lowest optical mode at Γ is 38 cm⁻¹, moving the atoms mostly along b, with 64% of its kinetic energy on S (55% on S1) and 34% on Sr; and the lowest mode of the waves that double the cell, at q = (1/2, 0, 0), is 20 cm⁻¹, moving the atoms mostly along b, with 67% of its kinetic energy on S (52% on S1 and 11% on S3), 15% on Ba and 14% on Sr. Under 40 cm⁻¹ the fit can be off by tens of cm⁻¹, and can hide a weak instability. A mode can be low because its atoms are heavy, so these shares needn't show which atom is held most loosely.", "At 300 K its phonons are strongly damped. Heat then also shifts their frequencies, which is left out, and can change the value by a third or more.", "A separate calculation of its harmonic spectrum, by frozen waves, found no imaginary mode at its own wavevectors.", "The remaining notes are on the crystal's structure and ground state.", "The magnetic order is undecided, since an order that lay near or below parallel spins in rougher runs has no final run on this structure.", "A distortion to a lower symmetry strains the crystal by up to 0.5% and shifts atoms by up to 0.03 Å, which is averaged out in the structure that is given.", "Calculated moments can open a gap as narrow as this crystal's in one that is really a metal, as r²SCAN's do in TaSe₂, though a real gap may also be wider."]}, "run_times": {"this_property": ["Drawing of randomly displaced supercells: 3 s on 4 vCPUs (Intel Xeon).", "r²SCAN+rVV10 single point, 54 runs (spin-polarised): from 2.1 min (84 atoms, 2×2×2 k-mesh) to 22 min (140 atoms, 16 k-points) on 16 vCPUs (AMD EPYC), summing to 8.9 h.", "phono3py and FourPhonon, phonon Boltzmann transport with three-phonon scattering and randomly sampled four-phonon processes, after a fit of force constants to given forces (14 atoms, 567 three-phonon q-points): 5.2 min on 16 vCPUs (AMD EPYC).", "Together these used 144 vCPU-hours."]}}